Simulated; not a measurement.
{"title": "Electromigration: the electrons' wind on dissolved In as it jumps into a vacancy of Cu", "method": "Plane-wave PAW DFT, at 570 eV with a Fermi–Dirac smearing of 0.1 eV and no spin–orbit coupling, in a cell of 64 sites at the cold lattice. r²SCAN relaxed this named jump's ends, from shaken starts, and its path, by a nudged elastic band of five images, and searched its start and top for lower electronic states. Other routes through the crystal weren't searched here. On a spline through that band, and with no further relaxation, 9 images (half of them by symmetry) gave self-consistent Hamiltonians on 5×5×5 k-points, which the program projected on s, p and d orbitals on 2×2×2. The highest energy is that of a parabola through the top three. The wind is from our own script, and not from that program. It sets each Hamiltonian into the infinite crystal, solves for the scattered waves at the Fermi level (broadened by 0.06 eV) to all orders, fills them as a current would with one relaxation time for all, and sums their work on the atom and its yielding neighbours. Between images it interpolates the Hamiltonians by a cubic, and takes more points of that wherever the force peaks. PBEsol, RPBE and LAK take the same path, scaled to each one's own volume of the crystal, and start from the same spin state. This is a jump in the bulk, whereas atoms in a thin line mostly move along its boundaries and faces. LAK's energies aren't given.", "our tests": "From cells of 64 sites to ones of 108 or 125, r²SCAN's K changed by 1 to 11% for the own atoms of Al, Cu and Mo, by 9 µΩ·cm (over half of a value near zero) for Rh's, and by 40% for Ni in NiAl. From about 100 sites to twice as many, it changed by 7% for that jump and by 4% for one of Al in CuAl2. Twice as many images changed it by 2% or less for Mn in Cu and Nb in Al3Nb, by 3 and 12 µΩ·cm (17% and nearly all, of values near zero) for Ir in IrAl and Rh in RhSi, and by 6 to 48% for Co in Cu, Rh, Ir, W and Co2Si, whose electronic state seems to switch on the way. A band of 11 images changed it by at most 5% in five crooked jumps, and twice the broadening raised Mo's by 11%. On unrelaxed jumps in PBEsol, a rough second route through the program's own linear response gave the force at the top within about 15% in Cu and Al and 35% in Mo. The single relaxation time is untested, and matters most where electrons and holes nearly cancel.", "lab check": "This method missed its lab check. Against 14 firmly measured effective charges times resistivities, nearly all in noble or simple metals, the main method had the wrong sign in 1 (sodium, whose cold cell distorted), and erred by a factor of 1.7 on average, with a wrong sign counted as tenfold. Against 14 less certain ones it had the wrong sign in 4, and the factor was 3.3. In transition metals its sign was wrong in 3 of 4. Most measurements include the direct force, and laboratories differ severalfold. We found none for Ru, Mo, Rh, Ir, W or a compound.", "host": {"formula": "Cu", "structure": "fcc", "space group": "Fm-3m (225)", "a, b and c in r²SCAN, Å": [3.576, 3.576, 3.576]}, "jump": {"sites": "from the Cu site to another", "length, Å": 2.53, "in units of a, b and c": [0.0, 0.5, 0.5]}, "result": {"about": "K is the current's work over the whole jump, divided by the jump's length, the charge e and the current density. It's negative where the atom is pushed along the electrons' flow, towards the anode, and K over the metal's resistivity is the wind's part of this jump's effective charge Z*. The field's direct force isn't in it. An element's measured Z* combines all the jumps that carry it through the crystal, and a solute's also has the flow of vacancies around it.", "the wind's coefficient K, in µΩ·cm, for a current along the jump": {"r²SCAN": -104, "PBEsol": -96, "RPBE": -113, "LAK": -121}, "K with the Fermi level 0.05 eV lower and higher, in r²SCAN": [-103, -105], "direction": "As calculated, with the current along the jump, the wind pushes it along the electrons' flow in each method, and their range is 23% of their mean.", "the size of its mean force at 10 MA/cm², in r²SCAN, eV/µm": 0.1, "the highest energy over the start, with no current, eV": {"r²SCAN": 0.39, "PBEsol": 0.37, "RPBE": 0.32}, "rates": {"about": "The common logarithm of (kT/h) exp(−E/kT), per second, for this jump once the vacancy is there, with the highest energy as E. The prefactor is assumed, so it may be a power of ten or two off. In our tests, larger cells changed such barriers by up to 7%, or by up to about 2.5 powers of ten at 105 °C.", "105 °C": {"r²SCAN": 7.7, "PBEsol": 8.0, "RPBE": 8.6}, "400 °C": {"r²SCAN": 10.2, "PBEsol": 10.4, "RPBE": 10.8}}}, "along the path, in r²SCAN": {"the atom's progress along the jump at each image, Å": [0.23, 0.44, 0.7, 0.98, 1.27, 1.55, 1.83, 2.09, 2.3], "energy at each image, eV": [0.0, 0.05, 0.18, 0.33, 0.39, 0.33, 0.18, 0.05, 0.0], "K in each stretch between images, µΩ·cm": [-100, -117, -136, -147, -147, -136, -117, -100], "its nearest atoms in r²SCAN, Å": {"at the start": ["4 Cu at 2.55", "2 Cu at 2.60", "4 Cu at 2.68", "1 Cu at 2.77"], "at the top": ["4 Cu at 2.46", "4 Cu at 2.79"]}, "the whole defect's resistivity, µΩ·cm per at.%": {"by our script, with Ziman's formula, along the jump": {"at the start": 2.63, "at the middle image": 3.68}, "at the start, as a mean over directions": {"by that formula": 2.22, "by the program's own solver, in r²SCAN": 2.13}}}, "series": ["The electrons' wind on dissolved In in conductors for wiring", "The electrons' wind on atoms that jump 2.53 Å into a vacancy of Cu"], "structures, in r²SCAN": {"crystal": {"primitive vectors, Å": [[0.0, 1.7879, 1.7879], [1.7879, 0.0, 1.7879], [1.7879, 1.7879, 0.0]], "atoms, Å": ["Cu 0 0 0"], "supercell, in primitive vectors": [[4, 0, 0], [0, 4, 0], [0, 0, 4]]}, "the jump's two sites, Å": [[0.0, 0.0, 0.0], [0.0, 1.7879, 1.7879]], "the atom and its nearest at the start, from its first site": ["In 0 0.163 0.162", "Cu 1.898 1.856 -0.006", "Cu 1.898 -0.006 1.857", "Cu -1.899 1.856 -0.006", "Cu -1.899 -0.007 1.857", "Cu 0 1.844 -1.82", "Cu -0.001 -1.819 1.845", "Cu -1.814 -1.807 0.011", "Cu -1.813 0.012 -1.807", "Cu 1.812 0.013 -1.807", "Cu 1.813 -1.806 0.012", "Cu 0 -1.795 -1.796", "Cu 0 3.533 0.021", "Cu 0 0.019 3.536", "Cu -3.602 -0.004 -0.004", "Cu 3.603 -0.004 -0.004", "Cu 0 -3.574 0.006", "Cu 0 0.008 -3.575"], "the atom and its nearest at the top, from its first site": ["In 0 0.894 0.894", "Cu 2.039 1.865 -0.077", "Cu 2.04 -0.076 1.864", "Cu -2.039 -0.077 1.864", "Cu -2.04 1.864 -0.076", "Cu 0 -1.745 1.795", "Cu 0 3.533 -0.007", "Cu 0 1.795 -1.746", "Cu 0 -0.007 3.534", "Cu -1.763 -1.741 0.02", "Cu -1.763 0.022 -1.742", "Cu 1.763 3.529 1.768", "Cu -1.762 1.767 3.529", "Cu -1.762 3.529 1.767", "Cu 1.762 0.021 -1.741", "Cu 1.762 -1.741 0.021", "Cu 1.763 1.766 3.53", "Cu 0 3.54 3.54", "Cu 0 -1.752 -1.752"]}, "run_times": ["r²SCAN relaxation of the perfect crystal (1 atoms): 4 s on 8 vCPUs (AMD EPYC).", "r²SCAN relaxations and nudged elastic band in the DFT code (63 atoms): 2,056 s on 16 vCPUs (AMD EPYC).", "r²SCAN single points along a jump, with their models in local orbitals, in the DFT code (63 atoms): 1,143 s on 16 vCPUs (Intel Xeon 6975P-C).", "PBEsol stresses of the perfect crystal, for its volume, in the DFT code (1 atoms): 5 s on 8 vCPUs (AMD EPYC).", "PBEsol single points along a jump, with their models in local orbitals, in the DFT code (63 atoms): 585 s on 16 vCPUs (Intel Xeon 6975P-C).", "RPBE stresses of the perfect crystal, for its volume, in the DFT code (1 atoms): 6 s on 8 vCPUs (AMD EPYC).", "RPBE single points along a jump, with their models in local orbitals, in the DFT code (63 atoms): 683 s on 16 vCPUs (AMD EPYC).", "LAK stresses of the perfect crystal, for its volume, in the DFT code (1 atoms): 6 s on 8 vCPUs (AMD EPYC).", "LAK single points along a jump, with their models in local orbitals, in the DFT code (63 atoms): 1,938 s on 16 vCPUs (Intel Xeon Platinum 8259CL).", "r²SCAN residual resistivity in the DFT code (63 atoms): 115 s on 16 vCPUs (AMD EPYC)."]}